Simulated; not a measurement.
{"formula": "Na2CeCdSe4", "space_group": "P2/m", "property": "effective masses", "method": {"name": "r²SCAN+rVV10 without spin–orbit coupling or phonons, as the bare bands' conductivity masses, averaged over each edge's carriers at 300 K", "program": "The DFT code and BoltzTraP2 26.3.1"}, "notes": ["A carrier's mass is the harmonic mean over directions.", "The distance to the next band is the least at one k-point, among the states within 0.1 eV of the edge.", "Values are capped at 50 mₑ. A heavier mass is only rough, and the interpolation's noise can make it far too light.", "Coordinates of k are in the reciprocal axes of the conventional cell.", "The remaining notes are on the crystal's structure and ground state.", "r²SCAN leaves the 4f electron of trivalent Ce at the Fermi level, which can make an insulator a metal. A partly filled 4f shell has several states in r²SCAN, and a calculation can end in one that is up to 0.1 eV per atom above the lowest."], "caution": "Some of these results are doubtful; see the notes after them.", "structure": {"cell": {"a": 6.992, "b": 4.152, "c": 7.318, "beta": 109.71}, "sites": [["Na", "1a", 0, 0, 0], ["Na", "1e", 0.5, 0.5, 0], ["Ce", "1f", 0, 0.5, 0.5], ["Cd", "1g", 0.5, 0, 0.5], ["Se", "2m", 0.2398, 0, 0.7393], ["Se", "2n", 0.259, 0.5, 0.2733]], "relaxed_in": "r²SCAN+rVV10", "starting_structure": "a calculated one from the Alexandria database"}, "values": {"electron_mass_mₑ": 35, "electron_masses_by_direction_mₑ": {"along b": 12, "at 4° from [101]": "over 50", "along [10−1]": "over 50"}, "electron_density_of_states_mass_mₑ": 39, "effective_density_of_conduction_states_at_300_K_per_cm3": 6.2e+21, "conduction_bottom_at": "zone-boundary point k = (0, 0, 0.5)", "distance_to_the_next_conduction_band_eV": 0.0, "hole_mass_mₑ": 1.2, "hole_masses_by_direction_mₑ": {"at 3° from the normal to the bc plane": 0.99, "along b": 1.2, "at 3° from c": 1.7}, "hole_density_of_states_mass_mₑ": 3.9, "effective_density_of_valence_states_at_300_K_per_cm3": 1.9e+20, "valence_top_at": "zone-boundary point k = (0, 0.5, 0)", "distance_to_the_next_valence_band_eV": 0.15}, "ground_state": {"method": "r²SCAN+rVV10", "program": "dft", "energy_above_hull_meV_per_atom": 28, "magnetic_order": "none"}, "notes_on_the_results": {"notes": ["The conduction band comes within 0.02 eV of its bottom at the zone-boundary point k = (0, 0.5, 0) too.", "Electrons, whose edge lies at the zone-boundary point k = (0, 0, 0.5): 11.9 mₑ along b, 530 at 4° from [101] and 1900 along [10−1], with a harmonic mean of 34.6. Their band comes within 0.02 eV of that edge at the zone-boundary point k = (0, 0.5, 0), where the gap counts as direct. Their density-of-states mass, with all bands and valleys, is 39.3 mₑ. At the edge's own wavevector, the next band lies 0.12 eV higher. Among the states within 0.1 eV of the edge, that vertical distance falls to zero.", "The gap of these bands, 0.78 eV, is well under HSE06's with spin–orbit coupling, 1.40, so their edges may be other states than the real ones, or have other shapes.", "The conduction band may be cerium's 4f, which r²SCAN misplaces.", "The interpolation failed our checks on a uniform k-mesh of 250 points, so these masses are from one of 686, with any finer points near the band edges.", "A check of the slopes at some points suggests that the interpolation makes the electrons about 8% too heavy.", "The remaining notes are on the crystal's structure and ground state.", "At its size, the gap in r²SCAN+rVV10 is typically 20 to 40% too narrow, by our tests, and can be under half the real one.", "Its Ce comes out tetravalent, with no moment, which is doubtful in a compound without N, O, F or Cl: in our tests Ce was trivalent in all 30 such compounds that had a gap and a measured structure, though most of their formulas ask for that. So the real crystal, if it exists, may have moments on Ce, and then a narrower gap or none, whatever the method's usual error."], "on_the_method": {"known_error": "We have no test on bands as narrow as its electrons', whose masses depend strongly on the functional, and whose real carriers often hop as small polarons."}}, "run_times": {"this_property": ["r²SCAN+rVV10 single point with band energies, 10 runs (8 atoms, 120 k-points): from 10 s (bands at 200 k-points) to 27 s (bands at 320 k-points) on 16 vCPUs (Intel Xeon), summing to 3.5 min.", "r²SCAN+rVV10 single point with band energies, 2 runs (8 atoms, 120 k-points, bands at 1 k-point): 15 to 17 s each on 4 vCPUs (Intel Xeon).", "BoltzTraP2, band interpolation and Boltzmann transport (8 atoms, 10 bands, 601 irreducible k-points): 10 s on 4 vCPUs (AMD EPYC).", "BoltzTraP2, band interpolation and Boltzmann transport (8 atoms, 10 bands, 1,707 irreducible k-points): 22 s on 32 vCPUs (AMD EPYC).", "Together these used 70 vCPU-minutes."]}}